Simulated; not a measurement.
{"formula": "KLiCu2Cl4", "space_group": "I222", "property": "band gap", "method": {"name": "HSE06, without phonons or spin–orbit coupling, but for the values that name the coupling", "program": "dft", "known_error": "In our tests on 80 compounds of Cu or Ag, HSE06 missed the measured gap by 0.35 eV on average, and was usually too narrow."}, "notes": ["HSE06's band edges were sought on its k-mesh, at points where the ground state's bands lie at or near their edges, and where its own levels pointed to a narrower gap. So a place that symmetry doesn't fix is usually taken from those bands, and is only rough.", "Coordinates of k are in the reciprocal axes of the conventional cell.", "The remaining notes are on the crystal's structure and ground state.", "r²SCAN binds monovalent Cu in halides too weakly against divalent Cu and the metal, by 0.3 to 0.5 eV for each Cu atom in our tests against measurement. So it makes the real CuCl, CuBr and CuI unstable, and halides with less Cu too stable."], "structure": {"cell": {"a": 6.387, "b": 7.233, "c": 7.816}, "sites": [["K", "2a", 0, 0, 0], ["Li", "2c", 0, 0, 0.5], ["Cu", "4j", 0, 0.5, 0.1632], ["Cl", "8k", 0.2298, 0.1762, 0.3261]], "relaxed_in": "r²SCAN+rVV10", "starting_structure": "a calculated one from the Alexandria database"}, "values": {"band_gap_eV": 3.55, "gap_type": "indirect", "valence_top_at": "zone-boundary point k = (0, 0, 1)", "conduction_bottom_at": "Γ", "least_direct_gap_eV": 4.57, "least_direct_gap_at": "near k = (0, 0, 0.23)", "band_gap_with_spin_orbit_eV": 3.55}, "ground_state": {"method": "r²SCAN+rVV10", "program": "dft", "energy_above_hull_meV_per_atom": 32, "band_gap_eV": 2.32, "magnetic_order": "none"}, "notes_on_the_results": {"notes": ["Spin–orbit coupling doesn't change the gap in r²SCAN on this structure, and so is taken not to change HSE06's."]}, "run_times": {"this_property": ["HSE06 single point with band energies (8 atoms, 4×4×4 k-mesh, bands at 1 k-point): 13 s on 16 vCPUs (Intel Xeon).", "r²SCAN single point, 2 runs (8 atoms): 9 s (4×4×4 k-mesh) and 18 s (6×6×6 k-mesh) on 4 vCPUs (Intel Xeon).", "r²SCAN single point with band energies, 3 runs (8 atoms, 4×4×4 k-mesh): from 10 s (bands at 16 k-points) to 15 s (bands at 70 k-points) on 4 vCPUs (Intel Xeon), summing to 35 s.", "r²SCAN+SOC single point with band energies (8 atoms, 4×4×4 k-mesh, with a search for the band edges over many further k-points): 23 s on 16 vCPUs (Intel Xeon).", "Together these used 14 vCPU-minutes.", "Of these, the runs added for a study of the band edges with spin–orbit coupling (methods run: r²SCAN, r²SCAN+SOC) used 10 vCPU-minutes.", "A calculation may also rest on runs that weren't added for it."]}}